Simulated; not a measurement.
{"material": "amorphous Zr₀.₉Al₀.₁O₁.₁₉N₀.₅₁ on GaN", "family": "amorphous insulators on GaN and silicon carbide", "design": {"channel": "GaN", "host": "Zr", "guest": "Al", "share": 0.1, "nitrogen": 0.3}, "what": "one periodic stack of amorphous Zr₀.₉Al₀.₁O₁.₁₉N₀.₅₁ and GaN(0001), with two interfaces", "formula": "Al4Ga120Zr36H18N142O54", "method": "Quenched from the melt with the learned potential PET-MAD, and partly relaxed in r²SCAN with the channel's inner planes held. The barriers use this stack's line-up, HSE06 edges for the channel, and dielectric-dependent PBE0 edges for the vibrating glass. The channel is two mirrored halves, whose backs are capped with hydrogen and face each other across a gap.", "check_against_measurements": {"summary": "Barriers for holes were compared with 18 photoemission values from three groups, mostly of simple oxides on GaN. A change of insulator within one group's values was 0.63 eV off, against 1.03 eV for predicting no change, but among the metal oxides alone it was hardly better than predicting no change. Barriers for electrons failed the same check (1.6 eV off, no better than no change), and oxynitrides, the interface's own dipole and the other properties are unchecked.", "properties": {"barrier for holes": {"bar": "missed, with an error in a change of 0.63 eV, where 0.5 was allowed and predicting no change gives 1.03", "least_change_taken_as_resolved": "0.65 eV"}}, "failed": {"barrier for electrons": "an error in a change of 1.63 eV, against a bar of 0.50 and 1.60 for predicting no change"}}, "known_limit": "Against 12 measured cases on GaN and SiC, ten of this method's conduction edges were within about 0.8 eV, as often high as low. MgO's was about 3 eV too low, and that of an oxide of Al and Ti 1.5 eV too high. So a change in the barrier for electrons between insulators was no better than predicting none.", "caveats": ["By our own rule, a cell is partly crystallised if its cations' strongest Bragg peak is over half a perfect crystal's. Glassy ones have 0.15 to 0.4 of it, and some lie between.", "The hybrid's gaps of these glasses can miss those of real films by about 2 eV either way. Silica's is 9.9 eV against a measured 8.9 (Afanas'ev and Stesmans, 2000), and MgO's barriers on GaN are 2.3 eV for holes and 0.1 for electrons, against a measured 1.2 and 2.8 (Supardan and colleagues, 2019)."], "against_photoemission": "This very pair wasn't compared. In the check's ZrO₂ on GaN, the insulator's conduction edge over the channel's valence edge is 0.32 eV below one group's measured value, and the barrier for holes is 0.75 eV above one group's measured value. Nitrogen moves the valence edge, and this design may miss by another amount.", "quench_ps": 13.8, "partly_crystallised": false, "strongest_bragg_peak_of_the_cations": 0.364, "barriers_ev": {"electrons": 0.896, "holes": -0.23}, "r2scan_gap_at_one_k_point_ev": 1.669, "largest_force_left_ev_angstrom": 0.114, "structure_from_learned_potential": {"lattice_angstrom": [[9.567, 5.524, 0.0], [-9.567, 5.524, 0.0], [0.0, 0.0, 46.4]], "sites_fractional": [["Ga", 0.0024, 0.5007, 0.6062], ["Ga", 0.1614, 0.8313, 0.6054], ["Ga", 0.0056, 0.0078, 0.606], ["Ga", 0.1672, 0.3361, 0.6068], ["Ga", 0.3347, 0.6704, 0.6006], ["Ga", 0.3342, 0.1709, 0.6061], ["Ga", 0.5018, 0.5101, 0.606], ["Ga", 0.6695, 0.8393, 0.6035], ["Ga", 0.4975, 0.9995, 0.6025], ["Ga", 0.6686, 0.338, 0.598], ["Ga", 0.8324, 0.6751, 0.6069], ["Ga", 0.8378, 0.1713, 0.6012], ["N", 0.1638, 0.6673, 0.5903], ["N", 0.3305, 0.0021, 0.5916], ["N", 0.1696, 0.1716, 0.5914], ["N", 0.3335, 0.5003, 0.5907], ["N", 0.5036, 0.8377, 0.5889], ["N", 0.5016, 0.3404, 0.5921], ["N", 0.6678, 0.6705, 0.5909], ["N", 0.8387, 0.0034, 0.5903], ["N", 0.6657, 0.1692, 0.5901], ["N", 0.8359, 0.5079, 0.5927], ["N", 0.9983, 0.8372, 0.5916], ["N", 0.0041, 0.3378, 0.5899], ["Ga", 0.1656, 0.6667, 0.5484], ["Ga", 0.3319, 0.0, 0.549], ["Ga", 0.1664, 0.1673, 0.5493], ["Ga", 0.3328, 0.4988, 0.5487], ["Ga", 0.5009, 0.8337, 0.5475], ["Ga", 0.498, 0.3342, 0.5485], ["Ga", 0.6669, 0.6668, 0.5489], ["Ga", 0.8348, 0.9997, 0.5484], ["Ga", 0.6665, 0.1657, 0.5474], ["Ga", 0.8362, 0.5035, 0.5487], ["Ga", 0.9998, 0.8342, 0.5493], ["Ga", 0.0021, 0.3349, 0.5485], ["N", 0.0, 0.5, 0.5349], ["N", 0.1667, 0.8333, 0.5349], ["N", 0.0, 0.0, 0.5349], ["N", 0.1667, 0.3333, 0.5349], ["N", 0.3333, 0.6667, 0.5349], ["N", 0.3333, 0.1667, 0.5349], ["N", 0.5, 0.5, 0.5349], ["N", 0.6667, 0.8333, 0.5349], ["N", 0.5, 0.0, 0.5349], ["N", 0.6667, 0.3333, 0.5349], ["N", 0.8333, 0.6667, 0.5349], ["N", 0.8333, 0.1667, 0.5349], ["Ga", 0.0, 0.5, 0.4927], ["Ga", 0.1667, 0.8333, 0.4927], ["Ga", 0.0, 0.0, 0.4927], ["Ga", 0.1667, 0.3333, 0.4927], ["Ga", 0.3333, 0.6667, 0.4927], ["Ga", 0.3333, 0.1667, 0.4927], ["Ga", 0.5, 0.5, 0.4927], ["Ga", 0.6667, 0.8333, 0.4927], ["Ga", 0.5, 0.0, 0.4927], ["Ga", 0.6667, 0.3333, 0.4927], ["Ga", 0.8333, 0.6667, 0.4927], ["Ga", 0.8333, 0.1667, 0.4927], ["N", 0.1667, 0.6667, 0.4789], ["N", 0.3333, 1.0, 0.4789], ["N", 0.1667, 0.1667, 0.4789], ["N", 0.3333, 0.5, 0.4789], ["N", 0.5, 0.8333, 0.4789], ["N", 0.5, 0.3333, 0.4789], ["N", 0.6667, 0.6667, 0.4789], ["N", 0.8333, 1.0, 0.4789], ["N", 0.6667, 0.1667, 0.4789], ["N", 0.8333, 0.5, 0.4789], ["N", 0.0, 0.8333, 0.4789], ["N", 1.0, 0.3333, 0.4789], ["Ga", 0.1667, 0.6667, 0.4368], ["Ga", 0.3333, 1.0, 0.4368], ["Ga", 0.1667, 0.1667, 0.4368], ["Ga", 0.3333, 0.5, 0.4368], ["Ga", 0.5, 0.8333, 0.4368], ["Ga", 0.5, 0.3333, 0.4368], ["Ga", 0.6667, 0.6667, 0.4368], ["Ga", 0.8333, 1.0, 0.4368], ["Ga", 0.6667, 0.1667, 0.4368], ["Ga", 0.8333, 0.5, 0.4368], ["Ga", 0.0, 0.8333, 0.4368], ["Ga", 1.0, 0.3333, 0.4368], ["N", 0.0, 0.5, 0.423], ["N", 0.1667, 0.8333, 0.423], ["N", 0.0, 0.0, 0.423], ["N", 0.1667, 0.3333, 0.423], ["N", 0.3333, 0.6667, 0.423], ["N", 0.3333, 0.1667, 0.423], ["N", 0.5, 0.5, 0.423], ["N", 0.6667, 0.8333, 0.423], ["N", 0.5, 0.0, 0.423], ["N", 0.6667, 0.3333, 0.423], ["N", 0.8333, 0.6667, 0.423], ["N", 0.8333, 0.1667, 0.423], ["Ga", 0.0, 0.5, 0.3808], ["Ga", 0.1667, 0.8333, 0.3808], ["Ga", 0.0, 0.0, 0.3808], ["Ga", 0.1667, 0.3333, 0.3808], ["Ga", 0.3333, 0.6667, 0.3808], ["Ga", 0.3333, 0.1667, 0.3808], ["Ga", 0.5, 0.5, 0.3808], ["Ga", 0.6667, 0.8333, 0.3808], ["Ga", 0.5, 0.0, 0.3808], ["Ga", 0.6667, 0.3333, 0.3808], ["Ga", 0.8333, 0.6667, 0.3808], ["Ga", 0.8333, 0.1667, 0.3808], ["N", 0.1667, 0.6667, 0.367], ["N", 0.3333, 1.0, 0.367], ["N", 0.1667, 0.1667, 0.367], ["N", 0.3333, 0.5, 0.367], ["N", 0.5, 0.8333, 0.367], ["N", 0.5, 0.3333, 0.367], ["N", 0.6667, 0.6667, 0.367], ["N", 0.8333, 1.0, 0.367], ["N", 0.6667, 0.1667, 0.367], ["N", 0.8333, 0.5, 0.367], ["N", 0.0, 0.8333, 0.367], ["N", 1.0, 0.3333, 0.367], ["H", 0.3333, 1.0, 0.345], ["H", 0.1667, 0.1667, 0.345], ["H", 0.3333, 0.5, 0.345], ["H", 0.5, 0.8333, 0.345], ["H", 0.6667, 0.6667, 0.345], ["H", 0.6667, 0.1667, 0.345], ["H", 0.8333, 0.5, 0.345], ["H", 0.0, 0.8333, 0.345], ["H", 1.0, 0.3333, 0.345], ["Ga", 0.9993, 0.5001, 0.0012], ["Ga", 0.1662, 0.8366, 0.9994], ["Ga", 0.0009, 0.0023, 0.9972], ["Ga", 0.164, 0.3305, 0.9992], ["Ga", 0.3323, 0.6667, 0.0075], ["Ga", 0.3317, 0.1687, 0.9979], ["Ga", 0.5008, 0.4979, 0.0004], ["Ga", 0.6694, 0.8357, 0.0002], ["Ga", 0.5, 0.0042, 0.0002], ["Ga", 0.6659, 0.335, 0.9999], ["Ga", 0.8348, 0.6687, 0.9997], ["Ga", 0.8361, 0.1686, 0.9999], ["N", 0.1671, 0.6706, 0.0142], ["N", 0.3329, 0.0021, 0.0134], ["N", 0.1662, 0.1655, 0.0137], ["N", 0.3339, 0.4997, 0.0134], ["N", 0.5009, 0.8357, 0.0131], ["N", 0.4982, 0.332, 0.0139], ["N", 0.6659, 0.6672, 0.0136], ["N", 0.8342, 0.0004, 0.0137], ["N", 0.6674, 0.1683, 0.0139], ["N", 0.8322, 0.5016, 0.0136], ["N", 0.0002, 0.8354, 0.0133], ["N", 0.0006, 0.3343, 0.0149], ["Ga", 0.1649, 0.6675, 0.0569], ["Ga", 0.3331, 0.0009, 0.0555], ["Ga", 0.1665, 0.1657, 0.0553], ["Ga", 0.333, 0.4974, 0.0566], ["Ga", 0.5023, 0.8358, 0.0566], ["Ga", 0.4994, 0.3321, 0.0558], ["Ga", 0.667, 0.6667, 0.0558], ["Ga", 0.8348, 0.0007, 0.0556], ["Ga", 0.6676, 0.1675, 0.0558], ["Ga", 0.8326, 0.5001, 0.0558], ["Ga", 0.9999, 0.8344, 0.0554], ["Ga", 0.0001, 0.3329, 0.0561], ["N", 0.0, 0.5, 0.0698], ["N", 0.1667, 0.8333, 0.0698], ["N", 0.0, 0.0, 0.0698], ["N", 0.1667, 0.3333, 0.0698], ["N", 0.3333, 0.6667, 0.0698], ["N", 0.3333, 0.1667, 0.0698], ["N", 0.5, 0.5, 0.0698], ["N", 0.6667, 0.8333, 0.0698], ["N", 0.5, 0.0, 0.0698], ["N", 0.6667, 0.3333, 0.0698], ["N", 0.8333, 0.6667, 0.0698], ["N", 0.8333, 0.1667, 0.0698], ["Ga", 0.0, 0.5, 0.1119], ["Ga", 0.1667, 0.8333, 0.1119], ["Ga", 0.0, 0.0, 0.1119], ["Ga", 0.1667, 0.3333, 0.1119], ["Ga", 0.3333, 0.6667, 0.1119], ["Ga", 0.3333, 0.1667, 0.1119], ["Ga", 0.5, 0.5, 0.1119], ["Ga", 0.6667, 0.8333, 0.1119], ["Ga", 0.5, 0.0, 0.1119], ["Ga", 0.6667, 0.3333, 0.1119], ["Ga", 0.8333, 0.6667, 0.1119], ["Ga", 0.8333, 0.1667, 0.1119], ["N", 0.1667, 0.6667, 0.1257], ["N", 0.3333, 1.0, 0.1257], ["N", 0.1667, 0.1667, 0.1257], ["N", 0.3333, 0.5, 0.1257], ["N", 0.5, 0.8333, 0.1257], ["N", 0.5, 0.3333, 0.1257], ["N", 0.6667, 0.6667, 0.1257], ["N", 0.8333, 1.0, 0.1257], ["N", 0.6667, 0.1667, 0.1257], ["N", 0.8333, 0.5, 0.1257], ["N", 0.0, 0.8333, 0.1257], ["N", 1.0, 0.3333, 0.1257], ["Ga", 0.1667, 0.6667, 0.1679], ["Ga", 0.3333, 1.0, 0.1679], ["Ga", 0.1667, 0.1667, 0.1679], ["Ga", 0.3333, 0.5, 0.1679], ["Ga", 0.5, 0.8333, 0.1679], ["Ga", 0.5, 0.3333, 0.1679], ["Ga", 0.6667, 0.6667, 0.1679], ["Ga", 0.8333, 1.0, 0.1679], ["Ga", 0.6667, 0.1667, 0.1679], ["Ga", 0.8333, 0.5, 0.1679], ["Ga", 0.0, 0.8333, 0.1679], ["Ga", 1.0, 0.3333, 0.1679], ["N", 0.0, 0.5, 0.1817], ["N", 0.1667, 0.8333, 0.1817], ["N", 0.0, 0.0, 0.1817], ["N", 0.1667, 0.3333, 0.1817], ["N", 0.3333, 0.6667, 0.1817], ["N", 0.3333, 0.1667, 0.1817], ["N", 0.5, 0.5, 0.1817], ["N", 0.6667, 0.8333, 0.1817], ["N", 0.5, 0.0, 0.1817], ["N", 0.6667, 0.3333, 0.1817], ["N", 0.8333, 0.6667, 0.1817], ["N", 0.8333, 0.1667, 0.1817], ["Ga", 0.0, 0.5, 0.2239], ["Ga", 0.1667, 0.8333, 0.2239], ["Ga", 0.0, 0.0, 0.2239], ["Ga", 0.1667, 0.3333, 0.2239], ["Ga", 0.3333, 0.6667, 0.2239], ["Ga", 0.3333, 0.1667, 0.2239], ["Ga", 0.5, 0.5, 0.2239], ["Ga", 0.6667, 0.8333, 0.2239], ["Ga", 0.5, 0.0, 0.2239], ["Ga", 0.6667, 0.3333, 0.2239], ["Ga", 0.8333, 0.6667, 0.2239], ["Ga", 0.8333, 0.1667, 0.2239], ["N", 0.1667, 0.6667, 0.2377], ["N", 0.3333, 1.0, 0.2377], ["N", 0.1667, 0.1667, 0.2377], ["N", 0.3333, 0.5, 0.2377], ["N", 0.5, 0.8333, 0.2377], ["N", 0.5, 0.3333, 0.2377], ["N", 0.6667, 0.6667, 0.2377], ["N", 0.8333, 1.0, 0.2377], ["N", 0.6667, 0.1667, 0.2377], ["N", 0.8333, 0.5, 0.2377], ["N", 0.0, 0.8333, 0.2377], ["N", 1.0, 0.3333, 0.2377], ["H", 0.3333, 1.0, 0.2597], ["H", 0.1667, 0.1667, 0.2597], ["H", 0.3333, 0.5, 0.2597], ["H", 0.5, 0.8333, 0.2597], ["H", 0.6667, 0.6667, 0.2597], ["H", 0.6667, 0.1667, 0.2597], ["H", 0.8333, 0.5, 0.2597], ["H", 0.0, 0.8333, 0.2597], ["H", 1.0, 0.3333, 0.2597], ["O", 0.177, 0.4913, 0.9071], ["Zr", 0.8283, 0.6682, 0.8076], ["Zr", 0.3301, 0.5291, 0.6679], ["Zr", 0.8302, 0.996, 0.9336], ["Zr", 0.6144, 0.3672, 0.7727], ["O", 0.3489, 0.682, 0.8675], ["N", 0.3339, 0.1739, 0.9566], ["O", 0.0406, 0.0194, 0.6472], ["O", 0.7194, 0.1558, 0.8016], ["O", 0.1819, 0.993, 0.6938], ["O", 0.5524, 0.8675, 0.8016], ["O", 0.7615, 0.4642, 0.7331], ["O", 0.4084, 0.5394, 0.8027], ["O", 0.6704, 0.8303, 0.9595], ["O", 0.1687, 0.846, 0.9593], ["Zr", 0.0717, 0.0283, 0.7763], ["O", 0.7057, 0.2156, 0.685], ["N", 0.8445, 0.7886, 0.7066], ["Zr", 0.165, 0.1759, 0.9329], ["O", 0.8003, 0.5906, 0.8515], ["O", 0.4359, 0.367, 0.7669], ["N", 0.6825, 0.0314, 0.9052], ["O", 0.4353, 0.9528, 0.6991], ["Zr", 0.0211, 0.3635, 0.939], ["Zr", 0.3841, 0.0803, 0.7253], ["O", 0.3484, 0.1995, 0.6453], ["O", 0.8747, 0.1043, 0.6909], ["N", 0.5702, 0.1826, 0.7487], ["N", 0.2708, 0.6625, 0.6928], ["Zr", 0.8394, 0.4966, 0.8852], ["Zr", 0.6725, 0.0337, 0.6667], ["O", 0.7838, 0.317, 0.8546], ["O", 0.0374, 0.5405, 0.859], ["Al", 0.885, 0.1971, 0.7846], ["O", 0.0157, 0.5045, 0.9626], ["N", 0.3018, 0.5764, 0.7466], ["Zr", 0.4478, 0.7669, 0.7208], ["N", 0.8311, 0.1659, 0.9592], ["Zr", 0.6699, 0.1696, 0.9377], ["O", 0.8102, 0.1573, 0.7489], ["Zr", 0.8326, 0.9794, 0.7237], ["N", 0.9993, 0.6602, 0.9058], ["Zr", 0.7478, 0.9484, 0.8255], ["N", 0.3869, 0.8624, 0.7559], ["O", 0.8349, 0.6831, 0.9597], ["Zr", 0.8663, 0.6714, 0.74], ["Zr", 0.3515, 0.497, 0.8813], ["O", 0.3438, 0.684, 0.6402], ["Zr", 0.9842, 0.3186, 0.6688], ["O", 0.9837, 0.4627, 0.6445], ["Zr", 0.3275, 0.9971, 0.9342], ["O", 0.6806, 0.8588, 0.643], ["O", 0.0306, 0.0732, 0.7386], ["Zr", 0.1741, 0.6563, 0.8907], ["O", 0.5099, 0.5535, 0.6457], ["O", 0.0663, 0.6704, 0.7354], ["O", 0.3337, 0.8592, 0.9031], ["O", 0.5036, 0.1684, 0.913], ["Al", 0.0811, 0.2397, 0.8282], ["O", 0.5075, 0.5109, 0.8537], ["O", 0.7091, 0.6024, 0.7714], ["N", 0.0335, 0.3385, 0.8019], ["Zr", 0.1788, 0.8005, 0.7679], ["Zr", 0.6675, 0.7149, 0.673], ["O", 0.5197, 0.4944, 0.9604], ["Zr", 0.5091, 0.9034, 0.8785], ["O", 0.528, 0.6399, 0.9034], ["N", 0.1704, 0.3389, 0.648], ["O", 0.8244, 0.7054, 0.6472], ["O", 0.566, 0.0535, 0.8501], ["Zr", 0.0143, 0.8545, 0.6693], ["N", 0.8176, 0.8144, 0.9084], ["Zr", 0.7859, 0.2986, 0.722], ["O", 0.842, 0.3325, 0.9105], ["Zr", 0.6944, 0.6921, 0.8693], ["O", 0.1842, 0.1818, 0.8069], ["N", 0.4935, 0.5956, 0.7027], ["N", 0.1403, 0.8061, 0.6461], ["O", 0.2342, 0.3526, 0.8488], ["Zr", 0.6617, 0.6667, 0.9366], ["Al", 0.6433, 0.216, 0.8304], ["Zr", 0.9927, 0.8151, 0.9302], ["O", 0.2435, 0.0144, 0.7592], ["O", 0.4971, 0.0111, 0.9599], ["Zr", 0.0148, 0.4985, 0.8163], ["O", 0.8881, 0.036, 0.788], ["Zr", 0.3139, 0.8248, 0.6643], ["O", 0.2272, 0.3599, 0.6998], ["Zr", 0.3734, 0.4388, 0.731], ["O", 0.8512, 0.4896, 0.7958], ["N", 0.8019, 0.8044, 0.8301], ["Zr", 0.5911, 0.0115, 0.7683], ["Zr", 0.3704, 0.6838, 0.7884], ["O", 0.339, 0.3354, 0.9081], ["O", 0.1649, 0.9939, 0.9125], ["N", 0.9883, 0.4041, 0.7097], ["Zr", 0.4998, 0.3351, 0.9316], ["O", 0.8301, 0.1645, 0.6405], ["N", 0.9955, 0.9997, 0.9559], ["Zr", 0.2257, 0.1874, 0.6756], ["O", 0.6749, 0.5026, 0.9074], ["O", 0.6341, 0.8695, 0.6936], ["Al", 0.1433, 0.5606, 0.7222], ["O", 0.6292, 0.8356, 0.8606], ["O", 0.4967, 0.9814, 0.6424], ["Zr", 0.395, 0.3698, 0.8186], ["O", 0.6437, 0.8855, 0.7463], ["N", 0.9855, 0.8061, 0.7774], ["O", 0.9846, 0.1763, 0.9096], ["N", 0.1563, 0.3193, 0.9593], ["O", 0.6506, 0.3237, 0.9597], ["N", 0.5493, 0.302, 0.8143], ["Zr", 0.8364, 0.1851, 0.8789], ["N", 0.912, 0.1228, 0.8462], ["O", 0.3785, 0.2477, 0.7097], ["N", 0.1879, 0.6795, 0.8002]]}, "structure_after_r2scan": {"lattice_angstrom": [[9.567, 5.524, 0.0], [-9.567, 5.524, 0.0], [0.0, 0.0, 46.4]], "sites_fractional": [["Ga", 0.0017, 0.4978, 0.6067], ["Ga", 0.1604, 0.8278, 0.6058], ["Ga", 0.005, 0.0048, 0.6065], ["Ga", 0.1661, 0.3327, 0.6075], ["Ga", 0.335, 0.6678, 0.6012], ["Ga", 0.3336, 0.1682, 0.6064], ["Ga", 0.5011, 0.5074, 0.6063], ["Ga", 0.6693, 0.8365, 0.604], ["Ga", 0.4967, 0.9968, 0.6032], ["Ga", 0.6683, 0.336, 0.5985], ["Ga", 0.8316, 0.6723, 0.6071], ["Ga", 0.8369, 0.1682, 0.6018], ["N", 0.1639, 0.6642, 0.5904], ["N", 0.3302, 0.9996, 0.5917], ["N", 0.169, 0.1688, 0.5915], ["N", 0.333, 0.4977, 0.5909], ["N", 0.5035, 0.8356, 0.5891], ["N", 0.5011, 0.338, 0.5921], ["N", 0.6671, 0.6681, 0.5909], ["N", 0.8385, 0.001, 0.5905], ["N", 0.665, 0.1669, 0.5904], ["N", 0.8357, 0.5056, 0.5925], ["N", 0.9979, 0.8349, 0.5917], ["N", 0.0028, 0.3346, 0.5901], ["Ga", 0.1657, 0.6664, 0.5488], ["Ga", 0.3319, 0.9997, 0.5494], ["Ga", 0.1662, 0.167, 0.5496], ["Ga", 0.3326, 0.4984, 0.549], ["Ga", 0.5009, 0.8334, 0.5479], ["Ga", 0.498, 0.3341, 0.5488], ["Ga", 0.6668, 0.6666, 0.5491], ["Ga", 0.8348, 0.9993, 0.5487], ["Ga", 0.6663, 0.1653, 0.5478], ["Ga", 0.8362, 0.5034, 0.549], ["Ga", 0.9997, 0.8341, 0.5496], ["Ga", 0.0021, 0.3345, 0.5488], ["N", 0.0, 0.5, 0.5349], ["N", 0.1667, 0.8333, 0.5349], ["N", 0.0, 0.0, 0.5349], ["N", 0.1667, 0.3333, 0.5349], ["N", 0.3333, 0.6667, 0.5349], ["N", 0.3333, 0.1667, 0.5349], ["N", 0.5, 0.5, 0.5349], ["N", 0.6667, 0.8333, 0.5349], ["N", 0.5, 0.0, 0.5349], ["N", 0.6667, 0.3333, 0.5349], ["N", 0.8333, 0.6667, 0.5349], ["N", 0.8333, 0.1667, 0.5349], ["Ga", 0.0, 0.5, 0.4927], ["Ga", 0.1667, 0.8333, 0.4927], ["Ga", 0.0, 0.0, 0.4927], ["Ga", 0.1667, 0.3333, 0.4927], ["Ga", 0.3333, 0.6667, 0.4927], ["Ga", 0.3333, 0.1667, 0.4927], ["Ga", 0.5, 0.5, 0.4927], ["Ga", 0.6667, 0.8333, 0.4927], ["Ga", 0.5, 0.0, 0.4927], ["Ga", 0.6667, 0.3333, 0.4927], ["Ga", 0.8333, 0.6667, 0.4927], ["Ga", 0.8333, 0.1667, 0.4927], ["N", 0.1667, 0.6667, 0.4789], ["N", 0.3333, 1.0, 0.4789], ["N", 0.1667, 0.1667, 0.4789], ["N", 0.3333, 0.5, 0.4789], ["N", 0.5, 0.8333, 0.4789], ["N", 0.5, 0.3333, 0.4789], ["N", 0.6667, 0.6667, 0.4789], ["N", 0.8333, 1.0, 0.4789], ["N", 0.6667, 0.1667, 0.4789], ["N", 0.8333, 0.5, 0.4789], ["N", 0.0, 0.8333, 0.4789], ["N", 1.0, 0.3333, 0.4789], ["Ga", 0.1667, 0.6667, 0.4368], ["Ga", 0.3333, 1.0, 0.4368], ["Ga", 0.1667, 0.1667, 0.4368], ["Ga", 0.3333, 0.5, 0.4368], ["Ga", 0.5, 0.8333, 0.4368], ["Ga", 0.5, 0.3333, 0.4368], ["Ga", 0.6667, 0.6667, 0.4368], ["Ga", 0.8333, 1.0, 0.4368], ["Ga", 0.6667, 0.1667, 0.4368], ["Ga", 0.8333, 0.5, 0.4368], ["Ga", 0.0, 0.8333, 0.4368], ["Ga", 1.0, 0.3333, 0.4368], ["N", 0.0, 0.5, 0.423], ["N", 0.1667, 0.8333, 0.423], ["N", 0.0, 0.0, 0.423], ["N", 0.1667, 0.3333, 0.423], ["N", 0.3333, 0.6667, 0.423], ["N", 0.3333, 0.1667, 0.423], ["N", 0.5, 0.5, 0.423], ["N", 0.6667, 0.8333, 0.423], ["N", 0.5, 0.0, 0.423], ["N", 0.6667, 0.3333, 0.423], ["N", 0.8333, 0.6667, 0.423], ["N", 0.8333, 0.1667, 0.423], ["Ga", 0.0, 0.5, 0.3808], ["Ga", 0.1667, 0.8333, 0.3808], ["Ga", 0.0, 0.0, 0.3808], ["Ga", 0.1667, 0.3333, 0.3808], ["Ga", 0.3333, 0.6667, 0.3808], ["Ga", 0.3333, 0.1667, 0.3808], ["Ga", 0.5, 0.5, 0.3808], ["Ga", 0.6667, 0.8333, 0.3808], ["Ga", 0.5, 0.0, 0.3808], ["Ga", 0.6667, 0.3333, 0.3808], ["Ga", 0.8333, 0.6667, 0.3808], ["Ga", 0.8333, 0.1667, 0.3808], ["N", 0.1667, 0.6667, 0.367], ["N", 0.3333, 1.0, 0.367], ["N", 0.1667, 0.1667, 0.367], ["N", 0.3333, 0.5, 0.367], ["N", 0.5, 0.8333, 0.367], ["N", 0.5, 0.3333, 0.367], ["N", 0.6667, 0.6667, 0.367], ["N", 0.8333, 1.0, 0.367], ["N", 0.6667, 0.1667, 0.367], ["N", 0.8333, 0.5, 0.367], ["N", 0.0, 0.8333, 0.367], ["N", 1.0, 0.3333, 0.367], ["H", 0.3333, 1.0, 0.345], ["H", 0.1667, 0.1667, 0.345], ["H", 0.3333, 0.5, 0.345], ["H", 0.5, 0.8333, 0.345], ["H", 0.6667, 0.6667, 0.345], ["H", 0.6667, 0.1667, 0.345], ["H", 0.8333, 0.5, 0.345], ["H", 0.0, 0.8333, 0.345], ["H", 1.0, 0.3333, 0.345], ["Ga", 0.9992, 0.4976, 0.0008], ["Ga", 0.1659, 0.8346, 0.9996], ["Ga", 0.0005, 0.9998, 0.997], ["Ga", 0.1629, 0.3281, 0.9986], ["Ga", 0.332, 0.6648, 0.0069], ["Ga", 0.3317, 0.1669, 0.9976], ["Ga", 0.5011, 0.496, 0.0001], ["Ga", 0.6693, 0.8336, 0.0001], ["Ga", 0.4991, 0.0018, 0.0004], ["Ga", 0.6655, 0.333, 0.9997], ["Ga", 0.8348, 0.6667, 0.9997], ["Ga", 0.8354, 0.1664, 0.9996], ["N", 0.1667, 0.6682, 0.0142], ["N", 0.3325, 0.0004, 0.0136], ["N", 0.1661, 0.164, 0.0136], ["N", 0.3339, 0.4979, 0.0132], ["N", 0.5009, 0.8337, 0.0133], ["N", 0.4984, 0.3305, 0.014], ["N", 0.666, 0.6654, 0.0136], ["N", 0.834, 0.9985, 0.0137], ["N", 0.6668, 0.1665, 0.0139], ["N", 0.8323, 0.4995, 0.0135], ["N", 1.0, 0.8333, 0.0135], ["N", 0.0003, 0.3323, 0.0148], ["Ga", 0.1648, 0.6672, 0.0566], ["Ga", 0.333, 0.0009, 0.0554], ["Ga", 0.1664, 0.1655, 0.0551], ["Ga", 0.333, 0.4971, 0.0562], ["Ga", 0.5022, 0.8355, 0.0564], ["Ga", 0.4993, 0.3318, 0.0556], ["Ga", 0.667, 0.6665, 0.0557], ["Ga", 0.8348, 0.0006, 0.0554], ["Ga", 0.6675, 0.1674, 0.0557], ["Ga", 0.8326, 0.4998, 0.0556], ["Ga", 0.9998, 0.8343, 0.0553], ["Ga", 0.9999, 0.3325, 0.0559], ["N", 0.0, 0.5, 0.0698], ["N", 0.1667, 0.8333, 0.0698], ["N", 0.0, 0.0, 0.0698], ["N", 0.1667, 0.3333, 0.0698], ["N", 0.3333, 0.6667, 0.0698], ["N", 0.3333, 0.1667, 0.0698], ["N", 0.5, 0.5, 0.0698], ["N", 0.6667, 0.8333, 0.0698], ["N", 0.5, 0.0, 0.0698], ["N", 0.6667, 0.3333, 0.0698], ["N", 0.8333, 0.6667, 0.0698], ["N", 0.8333, 0.1667, 0.0698], ["Ga", 0.0, 0.5, 0.1119], ["Ga", 0.1667, 0.8333, 0.1119], ["Ga", 0.0, 0.0, 0.1119], ["Ga", 0.1667, 0.3333, 0.1119], ["Ga", 0.3333, 0.6667, 0.1119], ["Ga", 0.3333, 0.1667, 0.1119], ["Ga", 0.5, 0.5, 0.1119], ["Ga", 0.6667, 0.8333, 0.1119], ["Ga", 0.5, 0.0, 0.1119], ["Ga", 0.6667, 0.3333, 0.1119], ["Ga", 0.8333, 0.6667, 0.1119], ["Ga", 0.8333, 0.1667, 0.1119], ["N", 0.1667, 0.6667, 0.1257], ["N", 0.3333, 1.0, 0.1257], ["N", 0.1667, 0.1667, 0.1257], ["N", 0.3333, 0.5, 0.1257], ["N", 0.5, 0.8333, 0.1257], ["N", 0.5, 0.3333, 0.1257], ["N", 0.6667, 0.6667, 0.1257], ["N", 0.8333, 1.0, 0.1257], ["N", 0.6667, 0.1667, 0.1257], ["N", 0.8333, 0.5, 0.1257], ["N", 0.0, 0.8333, 0.1257], ["N", 1.0, 0.3333, 0.1257], ["Ga", 0.1667, 0.6667, 0.1679], ["Ga", 0.3333, 1.0, 0.1679], ["Ga", 0.1667, 0.1667, 0.1679], ["Ga", 0.3333, 0.5, 0.1679], ["Ga", 0.5, 0.8333, 0.1679], ["Ga", 0.5, 0.3333, 0.1679], ["Ga", 0.6667, 0.6667, 0.1679], ["Ga", 0.8333, 1.0, 0.1679], ["Ga", 0.6667, 0.1667, 0.1679], ["Ga", 0.8333, 0.5, 0.1679], ["Ga", 0.0, 0.8333, 0.1679], ["Ga", 1.0, 0.3333, 0.1679], ["N", 0.0, 0.5, 0.1817], ["N", 0.1667, 0.8333, 0.1817], ["N", 0.0, 0.0, 0.1817], ["N", 0.1667, 0.3333, 0.1817], ["N", 0.3333, 0.6667, 0.1817], ["N", 0.3333, 0.1667, 0.1817], ["N", 0.5, 0.5, 0.1817], ["N", 0.6667, 0.8333, 0.1817], ["N", 0.5, 0.0, 0.1817], ["N", 0.6667, 0.3333, 0.1817], ["N", 0.8333, 0.6667, 0.1817], ["N", 0.8333, 0.1667, 0.1817], ["Ga", 0.0, 0.5, 0.2239], ["Ga", 0.1667, 0.8333, 0.2239], ["Ga", 0.0, 0.0, 0.2239], ["Ga", 0.1667, 0.3333, 0.2239], ["Ga", 0.3333, 0.6667, 0.2239], ["Ga", 0.3333, 0.1667, 0.2239], ["Ga", 0.5, 0.5, 0.2239], ["Ga", 0.6667, 0.8333, 0.2239], ["Ga", 0.5, 0.0, 0.2239], ["Ga", 0.6667, 0.3333, 0.2239], ["Ga", 0.8333, 0.6667, 0.2239], ["Ga", 0.8333, 0.1667, 0.2239], ["N", 0.1667, 0.6667, 0.2377], ["N", 0.3333, 1.0, 0.2377], ["N", 0.1667, 0.1667, 0.2377], ["N", 0.3333, 0.5, 0.2377], ["N", 0.5, 0.8333, 0.2377], ["N", 0.5, 0.3333, 0.2377], ["N", 0.6667, 0.6667, 0.2377], ["N", 0.8333, 1.0, 0.2377], ["N", 0.6667, 0.1667, 0.2377], ["N", 0.8333, 0.5, 0.2377], ["N", 0.0, 0.8333, 0.2377], ["N", 1.0, 0.3333, 0.2377], ["H", 0.3333, 1.0, 0.2597], ["H", 0.1667, 0.1667, 0.2597], ["H", 0.3333, 0.5, 0.2597], ["H", 0.5, 0.8333, 0.2597], ["H", 0.6667, 0.6667, 0.2597], ["H", 0.6667, 0.1667, 0.2597], ["H", 0.8333, 0.5, 0.2597], ["H", 0.0, 0.8333, 0.2597], ["H", 1.0, 0.3333, 0.2597], ["O", 0.178, 0.4859, 0.907], ["Zr", 0.8235, 0.6569, 0.8072], ["Zr", 0.3272, 0.5205, 0.6685], ["Zr", 0.8314, 0.992, 0.9333], ["Zr", 0.611, 0.3558, 0.773], ["O", 0.3535, 0.6772, 0.8682], ["N", 0.3336, 0.1703, 0.9565], ["O", 0.0373, 0.0119, 0.6473], ["O", 0.716, 0.1471, 0.8015], ["O", 0.1786, 0.9824, 0.6939], ["O", 0.5412, 0.8596, 0.8033], ["O", 0.7568, 0.4511, 0.7329], ["O", 0.4002, 0.5284, 0.8033], ["O", 0.67, 0.8265, 0.9598], ["O", 0.1691, 0.8421, 0.9598], ["Zr", 0.0668, 0.0184, 0.7768], ["O", 0.7032, 0.2053, 0.6852], ["N", 0.84, 0.7784, 0.7061], ["Zr", 0.1646, 0.1705, 0.9331], ["O", 0.8082, 0.5894, 0.8515], ["O", 0.4328, 0.3579, 0.7679], ["N", 0.6789, 0.0217, 0.9072], ["O", 0.4314, 0.9404, 0.6996], ["Zr", 0.0197, 0.358, 0.9381], ["Zr", 0.3777, 0.0672, 0.7262], ["O", 0.3468, 0.1928, 0.6454], ["O", 0.871, 0.095, 0.6914], ["N", 0.5648, 0.1701, 0.7489], ["N", 0.2654, 0.6509, 0.6929], ["Zr", 0.8447, 0.494, 0.8852], ["Zr", 0.669, 0.0232, 0.6673], ["O", 0.8004, 0.3246, 0.8515], ["O", 0.043, 0.5412, 0.8593], ["Al", 0.8814, 0.1855, 0.7849], ["O", 0.0159, 0.4979, 0.9623], ["N", 0.2968, 0.5669, 0.7468], ["Zr", 0.4431, 0.7586, 0.7216], ["N", 0.8313, 0.1634, 0.9591], ["Zr", 0.6686, 0.1642, 0.9383], ["O", 0.8067, 0.1464, 0.7493], ["Zr", 0.8273, 0.9702, 0.7243], ["N", 0.0028, 0.6555, 0.9064], ["Zr", 0.7394, 0.938, 0.8262], ["N", 0.3797, 0.8507, 0.7566], ["O", 0.8347, 0.6777, 0.96], ["Zr", 0.8606, 0.6581, 0.7396], ["Zr", 0.3481, 0.4871, 0.8814], ["O", 0.3441, 0.6784, 0.6405], ["Zr", 0.9789, 0.3099, 0.6691], ["O", 0.9792, 0.4549, 0.6446], ["Zr", 0.3272, 0.9928, 0.9343], ["O", 0.6797, 0.8528, 0.6433], ["O", 0.0235, 0.0609, 0.7389], ["Zr", 0.1779, 0.6532, 0.8907], ["O", 0.5067, 0.5451, 0.6458], ["O", 0.061, 0.6598, 0.7356], ["O", 0.3361, 0.8563, 0.9033], ["O", 0.5018, 0.1635, 0.9132], ["Al", 0.0772, 0.2284, 0.8291], ["O", 0.5042, 0.4986, 0.8538], ["O", 0.7053, 0.5904, 0.7707], ["N", 0.0279, 0.3266, 0.803], ["Zr", 0.1694, 0.7882, 0.7689], ["Zr", 0.6648, 0.7062, 0.6737], ["O", 0.5203, 0.4899, 0.9604], ["Zr", 0.5126, 0.8962, 0.8799], ["O", 0.5254, 0.6273, 0.9037], ["N", 0.1666, 0.3311, 0.6486], ["O", 0.8225, 0.6976, 0.6469], ["O", 0.6044, 0.0628, 0.853], ["Zr", 0.0112, 0.847, 0.6694], ["N", 0.8168, 0.8077, 0.9091], ["Zr", 0.7811, 0.2865, 0.7223], ["O", 0.8369, 0.3225, 0.9093], ["Zr", 0.6886, 0.6766, 0.869], ["O", 0.1791, 0.171, 0.8074], ["N", 0.4904, 0.5869, 0.7031], ["N", 0.138, 0.7991, 0.646], ["O", 0.2307, 0.3423, 0.8492], ["Zr", 0.662, 0.6643, 0.9368], ["Al", 0.6516, 0.2159, 0.83], ["Zr", 0.9923, 0.8085, 0.9303], ["O", 0.2378, 0.0041, 0.7601], ["O", 0.4953, 0.0066, 0.9604], ["Zr", 0.9998, 0.4804, 0.8174], ["O", 0.8818, 0.0239, 0.789], ["Zr", 0.3098, 0.8157, 0.6648], ["O", 0.2277, 0.3516, 0.7002], ["Zr", 0.3707, 0.4327, 0.7321], ["O", 0.8389, 0.4704, 0.795], ["N", 0.7738, 0.7787, 0.8281], ["Zr", 0.5847, 0.0004, 0.7692], ["Zr", 0.361, 0.6724, 0.7896], ["O", 0.3377, 0.3273, 0.908], ["O", 0.1641, 0.9884, 0.9129], ["N", 0.9841, 0.3933, 0.7097], ["Zr", 0.5012, 0.3328, 0.9311], ["O", 0.8262, 0.1554, 0.6407], ["N", 0.9959, 0.9952, 0.9561], ["Zr", 0.2261, 0.1798, 0.6763], ["O", 0.677, 0.497, 0.9067], ["O", 0.6312, 0.8596, 0.6942], ["Al", 0.1381, 0.5506, 0.7225], ["O", 0.634, 0.8301, 0.8629], ["O", 0.494, 0.9746, 0.6427], ["Zr", 0.3899, 0.3584, 0.8184], ["O", 0.6355, 0.8742, 0.7468], ["N", 0.979, 0.7956, 0.7775], ["O", 0.9816, 0.1695, 0.9096], ["N", 0.155, 0.3158, 0.9589], ["O", 0.6503, 0.3199, 0.9598], ["N", 0.5457, 0.2901, 0.8147], ["Zr", 0.8236, 0.173, 0.8776], ["N", 0.9085, 0.1093, 0.8471], ["O", 0.374, 0.2347, 0.7102], ["N", 0.1769, 0.6643, 0.8005]]}, "definitions": "The barrier for holes is the channel's valence edge less the insulator's, and that for electrons is the insulator's conduction edge less the channel's. By our own rule, the glass's valence edge passes over one filled level for every 20 anions, which in oxides usually puts it 0.2 to 0.7 eV under the highest, and with nitrogen can put it further. Its conduction edge passes over up to as many empty levels that are spread over fewer than ten atoms.", "run_times": ["r²SCAN and HSE06 on the channel's crystal (4 atoms): 11 s on 16 vCPUs (Intel Xeon).", "melt, quench and vibrations of the glass with PET-MAD, 6 runs (105 atoms): 1,179 to 2,514 s each on 4 vCPUs (AMD EPYC, Intel Xeon).", "r²SCAN relaxation of the glass in the DFT code, 6 runs (105 atoms): 302 to 735 s each on 16 vCPUs (AMD EPYC, Intel Xeon).", "levels of the glass in the DFT code, once with HSE06 and twice with dielectric-dependent PBE0, 6 runs (105 atoms): 229 to 578 s each on 16 vCPUs (AMD EPYC, Intel Xeon).", "melt and quench of the insulator on the channel with PET-MAD, 10 runs (284 atoms): 726 to 1,392 s each on 16 vCPUs (AMD EPYC, Intel Xeon).", "r²SCAN relaxation of the stack in the DFT code, 10 runs (374 atoms): 342 to 961 s each on 16 vCPUs (AMD EPYC, Intel Xeon)."]}